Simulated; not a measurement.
{"formula": "TiO2", "space_group": "C2/m", "property": "relaxed structure and formation energy", "method": {"name": "r²SCAN", "program": "dft", "known_error": "On oxides and halides in our tests, it missed measured formation enthalpies by 0.07 eV per atom and volumes by 1% on average. Its competing phases and elements may have used any of our builds. Put on one zero, their energies agreed within 0.13 meV per atom in nine of ten, but about one magnetic run in fifty ended in another state."}, "notes": ["A learned potential took the relaxation's first steps, and DFT finished it. No distortion of lower symmetry was looked for, except any that an order of spins or orbitals brings, so the crystal may be unstable against one.", "The hull is built from a list of measured and predicted phases of these elements, in the same method. Most of those were relaxed by a learned potential and then loosely by DFT, which in a few left the potential's cell as it was.", "In our tests the cohesive energies of 22 transition metals missed by 0.4 eV per atom on average, and a compound carries its elements' errors in proportion.", "A label such as Ti1 counts that element's sites, in the structure's order.", "A crystal with this formula and space group has been made, but this one began from another, predicted structure, and needn't have the same arrangement of atoms.", "The formation energy is relative to ω-Ti (lower in r²SCAN than its usual form) and O₂ molecules.", "The gap in r²SCAN is typically 20 to 30% too narrow, by our tests."], "values": {"formation_energy_eV_per_atom": -3.278, "energy_above_hull_meV_per_atom": 48, "cohesive_energy_eV_per_atom": 6.73, "band_gap_eV": 2.63, "gap_is_direct": false, "least_direct_gap_eV": 2.68, "density_g_per_cm3": 4.03, "volume_Å3_per_atom": 10.96, "magnetic_order": "none", "dimensions_of_bonding": 3, "is_polar": false, "nearest_neighbours_Å": {"Ti–O": 1.95}, "neighbours": {"Ti1": "6 O (4 at 1.95 and 2 at 1.97 Å) [TiO₆ octahedron, angles 81 to 99°]", "Ti2": "6 O (2 at 1.95, 1 at 1.96 and 3 at 1.97 Å) [TiO₆ octahedron, angles 80 to 99°]", "O1": "3 Ti at 1.97 Å", "O2": "3 Ti (2 at 1.95 and 1 at 1.97 Å)", "O3": "3 Ti (2 at 1.95 and 1 at 1.96 Å)"}, "shortest_distances_of_other_pairs_Å": {"Ti–Ti": 2.96}, "lowest_mixture_of_other_formulas": [{"formula": "Ti9O17", "space_group": "P-1", "share_of_atoms": 0.963, "formation_energy_eV_per_atom": -3.296, "structure_is_from": "the Materials Project"}, {"formula": "O2", "space_group": "C2/m", "share_of_atoms": 0.037, "formation_energy_eV_per_atom": -0.028, "structure_is_from": "the Materials Project"}], "energy_above_that_mixture_meV_per_atom": -103}, "measured": ["Measured on TiO2 (anatase, I41/amd): band gap 3.23 eV.", "Measured on TiO2 (anatase, I41/amd): band gap 3.2 eV (bulk value).", "Measured on TiO2 (phase not stated): band gap 3.2 eV (pure).", "Measured on TiO2 (phase not stated): cohesive energy 1913 kJ/mol (atomisation enthalpy at 298 K).", "Measured on TiO2 (phase not stated): cohesive energy 6.609 eV per atom (enthalpy of atomisation at 298.15 K).", "Measured on TiO2 (rutile, P42/mnm): cohesive energy 6.6 eV per atom.", "Measured on TiO2 (rutile, P42/mnm): density 4.25 g/cm³ (synthetic).", "Measured on TiO2 (phase not stated): density 4.25 g/cm³ (theoretical density).", "Measured on TiO2 (rutile, P42/mnm): density 4.3 g/cm³ (298 K).", "Measured on TiO2 (phase not stated): formation enthalpy -944.7 kJ/mol, or -3.264 eV/atom (298 K).", "Measured on TiO2 (phase not stated): formation enthalpy -944.7 kJ/mol (298 K).", "Measured on TiO2 (rutile, P42/mnm): formation enthalpy -225.7 kcal/mol.", "Measured on TiO2 (anatase, I41/amd): smallest direct gap 3.5 eV.", "Measured on TiO2 (P42/mnm): volume 10.41 Å³/atom (diffraction).", "Measured on TiO2 (P42/mnm): volume 10.39 Å³/atom (diffraction)."], "structure": {"cell": {"a": 14.162, "b": 2.963, "c": 4.703, "beta": 91.51}, "sites": [["Ti", "2a", 0, 0, 0], ["Ti", "4i", 0.3418, 0, 0.484], ["O", "4i", 0.0981, 0, 0.3046], ["O", "4i", 0.2246, 0, 0.7008], ["O", "4i", 0.4367, 0, 0.1878]], "relaxed_in": "r²SCAN", "before_relaxation": {"source": "a calculated one from the Materials Project", "space_group": "C2/m", "cell": {"a": 14.175, "b": 2.968, "c": 4.708, "beta": 91.96}, "sites": [["Ti", "2a", 0, 0, 0], ["Ti", "4i", 0.3419, 0, 0.4799], ["O", "4i", 0.0972, 0, 0.3086], ["O", "4i", 0.2256, 0, 0.7026], ["O", "4i", 0.4361, 0, 0.1851]]}}, "notes_on_the_results": {"notes": ["Through its 6 O, Ti1 shares edges with 2 Ti, and corners with 8 Ti (Ti–O–Ti 131°). Through its 6 O, Ti2 shares edges with 4 Ti, and corners with 4 Ti (Ti–O–Ti 131°).", "The crystal lies 48 meV per atom above another structure of this formula, a measured one (COD 7206075) in space group I4_1/amd. That structure has a formation energy of −3.326 eV per atom and 11.4 Å³ per atom, and is listed with 6 atoms in its primitive cell. On its own mesh of k-points, that structure's gap is 2.5 eV in r²SCAN.", "Another structure of this formula, a measured one (COD 9001681) in space group P4_2/mnm, lies 34 meV per atom below the crystal.", "This formula's usual form at room temperature is the measured one in space group P4_2/mnm, though that isn't the lowest in this calculation.", "No moments survive from a start with parallel spins.", "The band gap is indirect, from a point near k = (0.47, 0, −0.05) to Γ. At their nearest, the two edges' k-points lie 0.22 Å⁻¹ apart. The least direct gap lies at a point near k = (0.28, 0, −0.03). Here k is in the reciprocal axes of the conventional cell."]}, "run_times": {"relaxation_and_ground_state": ["The learned potential PET-MAD, first guess at the structure, which DFT may not use (9 atoms): 11 s on 4 vCPUs (AMD EPYC).", "r²SCAN single point, 2 runs (9 atoms): 7 s (135 k-points, spin-polarised) and 10 s (400 k-points) on 4 vCPUs (AMD EPYC).", "r²SCAN relaxation (9 atoms, 135 k-points, 6 steps): 10 s on 4 vCPUs (AMD EPYC).", "r²SCAN single point with band energies, 3 runs (9 atoms, 135 k-points): from 6 s (bands at 27 k-points) to 13 s (bands at 181 k-points) on 4 vCPUs (AMD EPYC), summing to 26 s.", "Together these used 4.3 vCPU-minutes."]}}